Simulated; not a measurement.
{"formula": "NaBaBi", "space_group": "P-62m", "property": "refractive index and optical absorption", "method": {"name": "r²SCAN with spin–orbit coupling, by independent particles, with the shift that would give HSE06's gap without the coupling, and without excitons, local fields or phonons", "program": "dft", "known_error": "In our tests it missed 15 measured gaps of compounds of Tl, Pb or Bi by 0.4 eV on average, mostly too low, and eight refractive indices were 4% too high."}, "notes": ["Each transition is smeared by 0.1 eV, which limits how well an onset is placed.", "The remaining notes are on the crystal's structure and ground state.", "The ground state's two gaps alone don't show whether spin–orbit coupling has inverted the bands.", "Without spin–orbit coupling, the gap in r²SCAN+rVV10 of a compound of Pb, Bi or Po can be far wider than the real one, as it is in PbTe and Bi₂Te₃.", "With spin–orbit coupling a gap in r²SCAN+rVV10 is usually too narrow, unless the bands are inverted, so it needn't be nearer the real one than the gap without."], "caution": "Some of these results are doubtful; see the notes after them.", "values": {"refractive_index_at_long_wavelengths": 3.3, "electronic_permittivity": 10.9, "refractive_index_at_589_nm": 3.84, "refractive_index_at_589_nm_by_polarisation": {"across c": 3.95, "along c": 3.62}, "birefringence_at_long_wavelengths": 0.035, "birefringence_at_589_nm": 0.338, "abbe_number": null, "onset_of_direct_absorption_at_1_per_μm_eV": 0.75, "onset_above_band_gap_eV": 0.22, "onset_of_direct_absorption_at_10_per_μm_eV": 1.49, "direct_absorption_at_589_nm_per_μm": 28, "efficiency_of_an_ideal_solar_cell_0.5_μm_thick_by_direct_absorption_percent": 14.3}, "structure": {"cell": {"a": 8.6, "c": 5.125}, "sites": [["Na", "3f", 0.2404, 0, 0], ["Ba", "3g", 0.5811, 0, 0.5], ["Bi", "1b", 0, 0, 0.5], ["Bi", "2c", "1/3", "2/3", 0]], "relaxed_in": "r²SCAN+rVV10", "starting_structure": "a measured one from the Crystallography Open Database"}, "ground_state": {"method": "r²SCAN+rVV10", "program": "dft", "energy_above_hull_meV_per_atom": 0, "magnetic_order": "none"}, "notes_on_the_results": {"notes": ["Every transition is moved down by 0.02 eV, which without the coupling would make the least direct gap 0.90 eV, as in HSE06. The coupling narrows r²SCAN's least direct gap by 0.37 eV, to 0.55 eV, which the shift makes 0.53 eV. It narrows r²SCAN's band gap by 0.37 eV, and the same change turns the 0.90 eV in HSE06 into 0.53 eV.", "The polarisations' onsets lie close together: their spread, from where one reaches 1 per μm to where all do, is 0.08 eV.", "Up to 8 eV, the mean ε₂, smoothed, has a peak of 14 at 2.8 eV.", "Light of 589 nm lies above the direct gap, so the index there is the real part of a complex one, which we haven't tested and which can change fast with the wavelength. The mean index doesn't rise from 656 nm to 486, where it is 3.88 and 3.35, so it has no Abbe number.", "Sunlight (AM1.5G) offers 65.8 mA/cm² above the band gap of 0.53 eV, of which a film 500 nm thick on a mirror, with no reflection at its front, absorbs 58.4. With only the radiative loss of a perfect absorber with that gap, a film's efficiency would be 14.3%.", "Without the coupling, by the same functional and shift, absorption would reach 1 per μm at 1.13 eV, which is 0.23 eV above its band gap of 0.90 eV; the spread between polarisations would be 0.12 eV; at 589 nm the absorption would be 23 per μm and the index 3.95; a film's efficiency would be 24.6%.", "The coupling could be strong enough here to have inverted the bands, which this crystal's symmetry wouldn't show. If it has, this isn't an ordinary insulator's spectrum."]}, "run_times": {"this_property": ["r²SCAN single point, 2 runs (9 atoms): 10 s (45 k-points) and 18 s (200 k-points) on 4 vCPUs (AMD EPYC).", "r²SCAN single point with band energies (9 atoms, 96 k-points, bands at 72 k-points): 14 s on 16 vCPUs (AMD EPYC).", "r²SCAN single point with band energies (9 atoms, 96 k-points, bands at 3 k-points): 15 s on 4 vCPUs (AMD EPYC).", "HSE06 single point with band energies (9 atoms, 96 k-points, bands at 2 k-points): 49 s on 16 vCPUs (AMD EPYC).", "r²SCAN+SOC single point with band energies (9 atoms, 96 k-points, with a search for the band edges over many further k-points): 20 s on 16 vCPUs (AMD EPYC).", "r²SCAN+SOC ground state and band symmetries (9 atoms, 96 k-points): 50 s on 16 vCPUs (AMD EPYC).", "r²SCAN+SOC single point with independent-particle optics (9 atoms, 112 k-points, 7,168-point k-mesh for the optics, 142 empty bands): 27 min on 32 vCPUs (AMD EPYC).", "r²SCAN single point with independent-particle optics (9 atoms, 112 k-points, 7,168-point k-mesh for the optics, 71 empty bands): 6.5 min on 16 vCPUs (AMD EPYC).", "r²SCAN single point with independent-particle optics (9 atoms, 112 k-points, 71 empty bands): 8.1 min on 4 vCPUs (AMD EPYC).", "Together these used 17 vCPU-hours."]}}